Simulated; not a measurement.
{"material": "amorphous Ta₂O₅", "defect": "As in place of Ta", "method": "These results are calculated by density functional theory, in the hybrid HSE06 unless a key names another functional. The film is modelled by 6 periodic cells, with no surface, which were chosen from 8 for a low energy and a wide gap. First the learned potential PET-MAD-S 1.6 quenched them from the melt at about 70 K/ps, with springs to keep hot anions from pairing. r²SCAN then aged each by keeping whichever of over 100 local disturbances lowered it, and r²SCAN+rVV10 relaxed it to zero stress. Plain r²SCAN then relaxed its atoms once more. Each site is a random Ta atom of a cell. The film only relaxes about the defect, and isn't melted or annealed with it, so an impurity that was there during growth may be bonded otherwise. Our plane-wave PAW DFT code relaxed each charge at fixed volume and spin, first in r²SCAN (500 eV) from distorted starts and from the neighbouring charges' structures, and then in HSE06 (450 eV) from the best of those, at Γ. Spin–orbit coupling and zero-point motion are left out. Charged cells have Kumagai and Oba's correction, and vertical levels that of Gake et al., both in our own code, with the film's dielectric constants from perturbation theory in r²SCAN, at Γ in one to three of its cells.", "known_error": "In our tests, mostly on vacancies, H and main-group guests in oxides and nitrides, a site's thermodynamic level in HSE06 moved by 0.05 eV in VASP at the same structures (root mean square), by 0.2 in a cell four times as large, and by 0.2 with 60% more starts, which moved a mean of six sites by 0.1. Most hardly moved, and a few by 1 eV or more. Those starts moved HSE06's vertical levels by 0.4 eV, and formation energies in both HSE06 and r²SCAN by 0.2, apart from two sites in Si₃N₄. Where we compared them, HSE06's gaps of such cells lay from about 1.5 eV under measured ones (SiO₂ and AlN) to about 1 over (Nb₂O₅), so whether a level near an edge is in a real film's gap isn't settled.", "check_against_measurements": "In HSE06, eleven vertical levels in amorphous oxides were 0.9 eV from measured absorption, photoemission and detrapping energies (root mean square), which misses our bar of 0.6, though an absorption also has the attraction that these leave out. The error in a change was 1.2 eV, against 2.1 for predicting none. HSE06's thermodynamic levels in two silicate glasses failed against redox potentials in melts: under 80% of pairs were in order, and changes were worse than predicting none. A melt compensates each charge and these cells don't, and the errors follow the defect's charge, by about 1 eV for each unit.", "definitions": "A level is the Fermi level at which two relaxed charges are equal in energy, whatever barrier lies between them. A vertical level keeps the atoms of its first charge, and has no attraction between electron and hole. Each method's edges are its own highest filled and lowest empty levels of the same cell with nothing added. They can be tail states, and they and the film's own traps can lie on the miscoordinated atoms that a fast quench leaves. U is the level at which a charge gains an electron less that at which it loses one. It is given only at sites where every carrier is on or beside the defect, and the spin on the As changes in both steps with no bond between anions made or broken, so its mean needn't be the difference of the mean levels. A carrier counts as spread if under about half of it lies in a sphere of 15 atoms' volume. So small a cell can't hold a shallow, hydrogen-like state. A state with no unpaired electron is spin-restricted. Each method has its own state of each charge, which is the lowest that it found, except that one with a spread carrier has to be 0.7 eV lower to count, and one with a carrier trapped elsewhere 0.5 eV. Charges that weren't tried can be lower, as the film itself can trap further carriers. A bond is any contact within 0.45 Å of the covalent radii's sum that no third atom bridges at over 80°. Formation energies have the Fermi level at the method's own valence edge, and exchange atoms with black As and bcc Ta. They leave out what the glass itself gained, where undoing the defect shows a gain. If the As held all the change, its formal valence would be the charge plus 5. An atom's spin or share is that in its Voronoi cell.", "charges_tried": ["+1", "0", "−1", "−2"], "site": "1 of 6", "place_angstrom": [8.16, 3.8, 9.28], "bonds_of_the_Ta_that_was_there_in_r2scan": "O at 1.84, O at 1.85, O at 1.93, O at 2.00, O at 2.21, O at 2.44 Å", "the_host_cells_atoms_by_number_of_bonds_in_r2scan": {"O": {"2": 53, "3": 22}, "Ta": {"5": 9, "6": 20, "7": 1}}, "structure_before_relaxing_made_from_the_r2scan_host": {"lattice_angstrom": [[11.413, -0.349, -0.217], [-0.349, 11.32, 0.13], [-0.217, 0.13, 11.125]], "positions_angstrom": {"O1": [8.39, 8.03, 9.64], "O2": [5.21, 3.06, 1.51], "O3": [7.69, 10.3, 8.72], "O4": [4.25, 1.83, 8.13], "O5": [6.27, 1.08, 4.28], "O6": [5.85, 6.81, 9.1], "O7": [4.13, 5.44, 6.31], "O8": [10.69, 1.02, 4.06], "O9": [8.63, 0.53, 6.04], "O10": [5.92, 9.08, 10.5], "O11": [3.2, 9.25, 10.87], "O12": [-0.06, 3.34, 7.17], "O13": [9.57, 10.36, 0.02], "O14": [6.86, 10.73, 1.04], "O15": [0.57, 10.47, 2.25], "O16": [1.5, 1.7, 1.94], "O17": [8.65, 8.27, 1.44], "O18": [6.28, 3.87, 9.94], "O19": [6.14, 5.51, 0.68], "O20": [3.11, 7.39, 8.04], "O21": [9.28, 5.94, 2.8], "O22": [1.87, -0.03, 10.65], "O23": [9.98, 3.54, 9.46], "O24": [7.25, 4.32, 3.04], "O25": [9.88, 3.52, 2.8], "O26": [8.43, 2.85, 4.96], "O27": [3.79, 1.83, 3.54], "O28": [4.26, 0.06, 5.82], "O29": [0.79, 9.4, 8.11], "O30": [2.76, 4.32, 2.14], "O31": [4.85, 0.27, 10.2], "O32": [7.99, 2.65, 7.74], "O33": [5.07, 8.6, 1.82], "O34": [8.62, 4.3, 0.26], "O35": [10.56, 4.83, 5.13], "O36": [10.38, 7.06, 7.51], "O37": [-0.1, 9.56, 10.89], "O38": [4.64, -0.11, 1.82], "O39": [7.36, 7.9, 7.12], "O40": [9.51, 7.58, 5.26], "O41": [2.03, 5.76, 4.74], "O42": [10.84, 8.05, 3.03], "O43": [1.51, 5.67, 7.2], "O44": [3.31, 2.27, -0.01], "O45": [3.38, 6.04, 10.67], "O46": [-0.06, 10.22, 5.11], "O47": [5.37, 9.81, 4.08], "O48": [7.79, 2.05, 1.37], "O49": [1.08, 4.5, 9.56], "O50": [0.58, 5.94, 2.25], "O51": [5.66, 3.14, 6.14], "O52": [4.26, 6.37, 3.05], "O53": [8.23, 5.36, 8.29], "O54": [10.3, 0.76, 1.53], "O55": [6.51, 0.71, 7.27], "O56": [1.75, 1.97, 8.68], "O57": [1.31, 8.18, 5.63], "O58": [0.87, 3.44, 4.14], "O59": [4.16, 7.89, 5.22], "O60": [0.0, 1.75, 10.65], "O61": [-0.08, 3.71, 1.16], "O62": [7.08, 7.5, 3.71], "O63": [2.76, 10.75, 8.67], "O64": [1.24, 7.51, 9.92], "O65": [10.34, 6.47, 0.13], "O66": [8.16, 1.45, 9.95], "O67": [2.15, 7.98, 2.87], "O68": [8.76, 9.84, 3.85], "O69": [7.89, 5.47, 5.55], "O70": [9.85, 9.88, 6.76], "O71": [5.2, 9.53, 7.87], "O72": [10.32, 0.97, 8.2], "O73": [2.59, 10.44, 4.03], "O74": [3.85, 4.58, 8.75], "O75": [2.52, 3.27, 6.22], "Ta76": [1.1, 9.34, 3.69], "Ta77": [3.37, 2.61, 1.91], "Ta78": [4.61, 0.02, 3.74], "Ta79": [1.64, 9.44, 9.86], "Ta80": [-0.04, 2.52, 2.77], "Ta81": [3.16, 1.22, 9.7], "Ta82": [8.88, 4.51, 4.22], "Ta83": [5.29, 7.96, 3.55], "Ta84": [5.01, 10.03, 0.52], "Ta85": [5.13, 5.49, 10.12], "Ta86": [-0.27, 8.85, 6.7], "Ta87": [9.63, 10.88, 5.09], "Ta88": [9.72, 8.22, -0.1], "Ta89": [4.08, 3.7, 7.03], "Ta90": [6.92, 3.82, 1.33], "Ta91": [2.92, 6.97, 6.23], "Ta92": [0.11, 2.85, 9.08], "Ta93": [0.8, 4.33, 5.88], "Ta94": [10.36, 4.92, 1.32], "Ta95": [4.39, 11.24, 7.65], "Ta96": [2.38, 6.06, 2.94], "Ta97": [8.63, 6.63, 6.84], "Ta98": [8.56, 0.57, 0.56], "Ta99": [8.53, 0.69, 8.09], "Ta100": [6.61, 8.67, 8.83], "Ta101": [0.32, 0.05, 0.55], "Ta102": [9.0, 7.9, 3.32], "Ta103": [2.12, 6.02, 9.21], "Ta104": [7.01, 1.89, 5.72], "As105": [8.16, 3.8, 9.28]}}, "gap_in_hse06_ev": 4.85, "gap_in_r2scan_ev": 3.75, "levels": [{"charges": "+1/0", "above_valence_edge_in_hse06_ev": 1.08, "below_conduction_edge_in_hse06_ev": 3.78, "above_valence_edge_in_r2scan_ev": 0.42, "notes_on_hse06": ["Here a carrier lies mainly on the film's atoms beyond the defect's first neighbours at charge +1, in a trap that the film has anyway or that the defect made."]}, {"charges": "0/−1", "above_valence_edge_in_hse06_ev": 3.6, "below_conduction_edge_in_hse06_ev": 1.25, "above_valence_edge_in_r2scan_ev": 2.63}, {"charges": "−1/−2", "above_valence_edge_in_hse06_ev": 1.75, "below_conduction_edge_in_hse06_ev": 3.11, "above_valence_edge_in_r2scan_ev": 1.09}, {"charges": "0/−2", "above_valence_edge_in_hse06_ev": 2.68, "below_conduction_edge_in_hse06_ev": 2.18, "above_valence_edge_in_r2scan_ev": 1.86}], "vertical_levels": [{"from_charge": "−1", "to_charge": "0", "above_valence_edge_in_hse06_ev": 0.51, "below_conduction_edge_in_hse06_ev": 4.34}, {"from_charge": "−1", "to_charge": "−2", "above_valence_edge_in_hse06_ev": 3.39, "below_conduction_edge_in_hse06_ev": 1.46}, {"from_charge": "−2", "to_charge": "−1", "above_valence_edge_in_hse06_ev": 0.54, "below_conduction_edge_in_hse06_ev": 4.32}], "u_by_charge_in_hse06_ev": {"−1": -1.86}, "states_in_hse06": [{"charge": "+1", "unpaired_electrons": 1, "carriers": "some trapped elsewhere in the film", "lowest_of_the_charges_tried_at_fermi_levels": "below 1.08 eV", "formation_energy_in_r2scan_ev": 5.73, "correction_included_in_hse06_ev": -0.04, "bonds_of_the_added_As": "O at 1.66, O at 1.67, O at 1.67, O at 1.70 Å", "atoms_with_most_spin": [{"atom": "O50", "spin": 0.68, "from_the_added_atom_angstrom": 5.9, "bonds": "Ta at 2.01, Ta at 2.06 Å"}, {"atom": "O61", "spin": 0.28, "from_the_added_atom_angstrom": 4.5, "bonds": "Ta at 1.92, Ta at 2.05 Å"}], "other_minima": [{"uncorrected_energy_over_this_in_hse06_ev": 0.93, "unpaired_electrons": 1}, {"uncorrected_energy_over_this_in_hse06_ev": 1.02, "unpaired_electrons": 1, "carriers": "on or beside the defect"}], "unpaired_electrons_tried_in_either_method": [1], "starts": {"HSE06": 3, "r²SCAN": 9}, "largest_force_ev_per_angstrom": 0.035, "relaxed_positions_of_atoms_that_moved_over_0.15_angstrom": {"O2": [5.27, 2.82, 1.79], "O3": [7.81, 10.14, 8.52], "O4": [4.2, 1.69, 8.0], "O7": [4.1, 5.41, 6.56], "O13": [9.57, 10.35, 0.2], "O18": [6.78, 4.0, 9.62], "O19": [5.86, 5.09, 0.54], "O20": [2.92, 7.51, 8.03], "O23": [9.63, 3.46, 9.55], "O27": [3.63, 1.64, 3.62], "O28": [4.21, -0.1, 5.79], "O30": [2.86, 4.2, 2.2], "O34": [8.53, 4.58, 0.66], "O42": [10.8, 8.12, 2.82], "O45": [3.37, 5.98, 10.24], "O49": [0.82, 4.66, 9.57], "O50": [0.7, 5.75, 2.19], "O51": [5.63, 3.07, 6.01], "O53": [8.47, 5.3, 8.02], "O56": [1.72, 2.17, 8.83], "O61": [-0.04, 3.88, 1.2], "O64": [1.11, 7.64, 10.02], "O65": [10.45, 6.57, 0.25], "O66": [8.05, 1.06, 9.88], "O67": [2.0, 7.74, 2.83], "O69": [7.9, 5.59, 5.43], "O70": [9.97, 9.99, 6.72], "O73": [2.71, 10.13, 3.95], "O74": [4.24, 4.05, 8.83], "Ta77": [3.43, 2.47, 1.96], "Ta85": [5.16, 5.34, 9.89], "Ta90": [6.92, 3.75, 1.47], "Ta94": [10.2, 5.01, 1.33], "Ta96": [2.53, 5.93, 3.0], "Ta97": [8.74, 6.7, 6.71], "Ta103": [1.85, 6.2, 9.17], "As105": [8.21, 3.83, 8.77]}}, {"charge": "0", "unpaired_electrons": 0, "lowest_of_the_charges_tried_at_fermi_levels": "above 1.08 eV and below 2.68 eV", "formation_energy_in_r2scan_ev": 6.16, "bonds_of_the_added_As": "O at 1.66, O at 1.67, O at 1.68, O at 1.70 Å", "unpaired_electrons_tried_in_either_method": [0], "starts": {"HSE06": 1, "r²SCAN": 9}, "largest_force_ev_per_angstrom": 0.024, "relaxed_positions_of_atoms_that_moved_over_0.15_angstrom": {"O2": [5.27, 2.91, 1.63], "O3": [7.82, 10.14, 8.54], "O4": [4.18, 1.69, 8.02], "O7": [4.08, 5.42, 6.6], "O13": [9.56, 10.33, 0.17], "O18": [6.82, 3.99, 9.74], "O19": [5.92, 5.22, 0.55], "O20": [2.9, 7.54, 8.05], "O21": [9.33, 5.99, 2.95], "O23": [9.65, 3.46, 9.55], "O34": [8.6, 4.65, 0.72], "O45": [3.37, 5.96, 10.22], "O48": [7.89, 2.11, 1.24], "O49": [0.83, 4.65, 9.58], "O50": [0.62, 5.92, 2.43], "O51": [5.61, 3.06, 6.01], "O53": [8.42, 5.29, 8.05], "O56": [1.71, 2.14, 8.81], "O64": [1.1, 7.62, 10.03], "O65": [10.49, 6.55, 0.24], "O66": [8.05, 1.06, 9.89], "O69": [7.88, 5.59, 5.45], "O74": [4.33, 4.03, 8.84], "Ta85": [5.18, 5.36, 9.92], "Ta97": [8.72, 6.68, 6.73], "Ta103": [1.84, 6.19, 9.17], "As105": [8.21, 3.82, 8.81]}}, {"charge": "−1", "unpaired_electrons": 1, "carriers": "on or beside the defect", "formation_energy_in_r2scan_ev": 8.78, "correction_included_in_hse06_ev": 0.12, "bonds_of_the_added_As": "O at 1.71, O at 1.73, O at 1.75, O at 2.16 Å", "atoms_with_most_spin": [{"atom": "As105", "spin": 0.41}, {"atom": "O18", "spin": 0.21, "from_the_added_atom_angstrom": 2.2, "bonds": "Ta at 1.98, As at 2.16, Ta at 2.26 Å"}, {"atom": "O23", "spin": 0.15, "from_the_added_atom_angstrom": 1.7, "bonds": "As at 1.75, Ta at 1.97 Å"}], "other_minima": [{"uncorrected_energy_over_this_in_hse06_ev": 0.29, "unpaired_electrons": 1}], "unpaired_electrons_tried_in_either_method": [1], "starts": {"HSE06": 2, "r²SCAN": 16}, "largest_force_ev_per_angstrom": 0.038, "relaxed_positions_of_atoms_that_moved_over_0.15_angstrom": {"O2": [5.31, 2.87, 1.82], "O3": [7.82, 10.17, 8.53], "O10": [6.0, 9.27, 10.5], "O13": [9.56, 10.31, 0.16], "O18": [5.87, 4.13, 8.62], "O19": [6.04, 4.83, 0.24], "O21": [9.37, 5.95, 2.93], "O23": [9.63, 3.49, 9.34], "O27": [3.65, 1.72, 3.61], "O32": [8.03, 2.61, 7.53], "O34": [8.6, 4.54, 0.67], "O44": [3.47, 2.29, 0.03], "O49": [0.78, 4.65, 9.6], "O51": [5.65, 3.08, 6.0], "O53": [8.32, 5.33, 8.11], "O56": [1.67, 2.15, 8.87], "O60": [-0.17, 1.73, 10.63], "O65": [10.47, 6.51, 0.21], "O66": [8.06, 1.11, 9.88], "O74": [3.47, 4.58, 8.74], "O75": [2.64, 3.33, 6.3], "Ta85": [4.97, 5.43, 9.82], "Ta89": [4.25, 3.75, 7.11], "Ta90": [7.02, 3.71, 1.5], "Ta92": [-0.09, 2.93, 9.14], "Ta103": [1.97, 6.04, 9.18], "As105": [8.0, 3.8, 8.79]}}, {"charge": "−2", "unpaired_electrons": 0, "carriers": "on or beside the defect", "lowest_of_the_charges_tried_at_fermi_levels": "above 2.68 eV", "formation_energy_in_r2scan_ev": 9.87, "correction_included_in_hse06_ev": 0.38, "bonds_of_the_added_As": "O at 1.75, O at 1.78, O at 1.82 Å", "unpaired_electrons_tried_in_either_method": [0, 2], "starts": {"HSE06": 1, "r²SCAN": 28}, "largest_force_ev_per_angstrom": 0.04, "relaxed_positions_of_atoms_that_moved_over_0.15_angstrom": {"O2": [5.31, 2.87, 1.83], "O3": [7.78, 10.16, 8.48], "O6": [5.72, 6.96, 9.18], "O10": [6.02, 9.29, 10.5], "O13": [9.57, 10.3, 0.18], "O14": [6.83, 10.79, 1.2], "O18": [5.64, 4.24, 8.48], "O19": [5.99, 4.76, 0.15], "O21": [9.38, 5.96, 2.92], "O23": [9.73, 3.43, 9.33], "O27": [3.64, 1.72, 3.61], "O32": [8.03, 2.55, 7.58], "O34": [8.6, 4.59, 0.66], "O44": [3.48, 2.3, 0.03], "O45": [3.24, 6.1, 10.55], "O48": [7.93, 2.08, 1.27], "O49": [0.75, 4.64, 9.59], "O51": [5.62, 3.09, 5.98], "O53": [8.39, 5.21, 8.08], "O56": [1.71, 2.14, 8.85], "O65": [10.48, 6.52, 0.2], "O66": [8.09, 1.05, 9.89], "O74": [3.32, 4.62, 8.71], "Ta85": [4.88, 5.43, 9.76], "Ta89": [4.25, 3.79, 7.11], "Ta90": [7.02, 3.73, 1.44], "Ta92": [-0.07, 2.9, 9.1], "Ta103": [1.9, 6.04, 9.16], "As105": [8.04, 3.72, 8.98]}}]}